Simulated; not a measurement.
{"formula": "Ca2Au6Si3", "space_group": "P-62m", "property": "electric field gradients and quadrupole couplings", "method": {"name": "r²SCAN", "program": "dft", "known_error": "These runs use's own PAW data, which differ from the ground state's."}, "notes": ["The gradients are for atoms at rest. Vzz is the tensor's principal value of largest size. A coupling is the size of eQVzz/h, for the isotope's tabulated quadrupole moment Q (Stone, IAEA, INDC(NDS)-0833, 2021). A site's number counts its element's sites in the structure's order.", "Spin–orbit coupling is left out, which can move the gradients at and beside Au. In our tests it moved some heavy elements' by next to nothing, and Bi's in Bi₂Se₃ by over half."], "caution": "Some of these results are doubtful; see the notes after them.", "structure": {"cell": {"a": 7.57, "c": 4.368}, "sites": [["Ca", "2c", "1/3", "2/3", 0], ["Au", "3f", 0.2169, 0, 0], ["Au", "3g", 0.6752, 0, 0.5], ["Si", "3g", 0.3567, 0, 0.5]], "relaxed_in": "r²SCAN", "starting_structure": "a calculated one from the Alexandria database"}, "values": {"sites": {"Ca": {"Vzz_1e21_V_per_m2": 1.23, "asymmetry": 0.0, "isotope": "43Ca", "quadrupole_coupling_size_MHz": 1.21, "highest_NQR_line_MHz": 0.26}, "Au1": {"Vzz_1e21_V_per_m2": 12.1, "asymmetry": 0.75, "Vzz_axis": "at right angles to c", "isotope": "197Au", "quadrupole_coupling_size_MHz": 160, "highest_NQR_line_MHz": 87.3}, "Au2": {"Vzz_1e21_V_per_m2": 17.7, "asymmetry": 0.49, "Vzz_axis": "along c", "isotope": "197Au", "quadrupole_coupling_size_MHz": 234, "highest_NQR_line_MHz": 121}, "Si": {"Vzz_1e21_V_per_m2": 1.02, "asymmetry": 0.33}}}, "ground_state": {"method": "r²SCAN", "program": "dft", "energy_above_hull_meV_per_atom": 0, "magnetic_order": "none"}, "notes_on_the_results": {"notes": ["At Au1, a coarser mesh of k-points changes the gradient by 10%.", "By Löwdin's projections in the DFT code, Au1's d orbitals hold 9.63 electrons, and dxy + dx²−y² − (dxz + dyz)/2 − dz² is −0.09, with z along the axis of Vzz; Au2's d orbitals hold 9.61 electrons, and dxy + dx²−y² − (dxz + dyz)/2 − dz² is −0.10, with z along the axis of Vzz. These counts move charge from anions to cations, so they compare only between sites with like neighbours, and to about 0.03 electron. A positive imbalance makes Vzz more positive, but uneven p orbitals, which aren't counted, often outweigh it.", "The gradient at Au1 and Au2 is less sure than the known error says. Those of linear gold(I) were 11 to 38% too small, and those of square-planar gold(III) up to 1.9 mm/s off, most of all where the measured one is near zero.", "At Ca and Si, a coarser mesh of k-points may change the gradient by up to a quarter, or by 0.04 × 10²¹ V/m² where it is small."]}, "run_times": {"this_property": ["r²SCAN single point with electric field gradients (11 atoms, 1,215 k-points): 85 s on 4 vCPUs (Intel Xeon).", "r²SCAN single point with electric field gradients on a coarser k-mesh as a check (11 atoms, 539 k-points): 28 s on 4 vCPUs (Intel Xeon).", "r²SCAN single point (11 atoms, 539 k-points): 36 s on 4 vCPUs (AMD EPYC).", "Together these used 9.9 vCPU-minutes."]}}